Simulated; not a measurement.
{"formula": "Tl2BaWF8", "space_group": "P-1", "property": "refractive index and optical absorption", "method": {"name": "r²SCAN+U by independent particles, moved to HSE06's gap, without excitons, local fields, phonons or spin–orbit coupling", "program": "dft", "known_error": "We have no test on magnets, and in our tests on 54 other crystals with direct gaps over 1.2 eV, it missed the refractive index measured below the gap by 3% on average."}, "notes": ["In a magnet one shift for all transitions is crude, and those within an ion's own shell, which colour many such crystals, are missing. With Tl, spin–orbit coupling could lower the edge by anything from almost nothing to about 1.2 eV, and no value from this spectrum is corrected for that. If p, d or f levels of Tl and W form a band edge, spin–orbit coupling mixes them, which can brighten a weak or forbidden transition, though not one that parity forbids, and can shrink the spread between polarisations.", "Spin–orbit coupling, which is left out, may change the gap and this spectrum.", "The onsets share the error of HSE06's gap. In our one test on a magnet of a 4d or 5d metal HSE06's gap was about 2 eV wider than the measured one, and in 44 magnetic insulators of 3d metals it missed by 0.7 eV on average.", "The remaining notes are on the crystal's structure and ground state.", "The gap in r²SCAN+U may be too narrow, but a U on Mo or W can also open a gap in a crystal that is really a metal.", "The magnetic orders were compared without spin–orbit coupling, which is strong on W, and can change which is lowest.", "r²SCAN+U can choose the wrong magnetic order, or give one to a crystal that really has none."], "values": {"refractive_index_at_long_wavelengths": 1.74, "electronic_permittivity": 3.01, "refractive_index_at_589_nm": 1.79, "refractive_index_at_589_nm_by_polarisation": {"at 40° from b": 1.74, "nearly perpendicular to the ab plane": 1.8, "at 45° from a": 1.84}, "birefringence_at_long_wavelengths": 0.059, "birefringence_at_589_nm": 0.102, "abbe_number": null, "onset_of_direct_absorption_at_1_per_μm_eV": 2.25, "onset_above_band_gap_eV": 0.04, "onset_of_direct_absorption_at_10_per_μm_eV": 4.62, "direct_absorption_at_589_nm_per_μm": 0, "efficiency_of_an_ideal_solar_cell_0.5_μm_thick_by_direct_absorption_percent": 6.5}, "structure": {"cell": {"a": 4.452, "b": 6.416, "c": 7.983, "alpha": 90.32, "beta": 91.21, "gamma": 95.29}, "sites": [["Tl", "2i", 0.4905, 0.5133, 0.256], ["Ba", "1a", 0, 0, 0], ["W", "1b", 0, 0, 0.5], ["F", "2i", 0.0729, 0.8068, 0.302], ["F", "2i", 0.1059, 0.8239, 0.6904], ["F", "2i", 0.379, 0.1761, 0.5066], ["F", "2i", 0.5129, 0.237, 0.9953]], "relaxed_in": "r²SCAN+U (U = 3 eV on W)", "starting_structure": "a calculated one from the Alexandria database"}, "ground_state": {"method": "r²SCAN+U", "program": "dft", "energy_above_hull_meV_per_atom": 50, "magnetic_order": "antiferromagnetic"}, "notes_on_the_results": {"notes": ["Every transition is moved down by 0.23 eV, which makes the least direct gap 2.23 eV, as in HSE06. The band gap in HSE06 is 2.21 eV, and without phonons nothing is absorbed between the two.", "The transition across r²SCAN+U's least direct gap is forbidden or nearly so: its Kane energy 2|p|²/m is under 0.01 eV. No transition at that point up to 3.0 eV higher has a mean Kane energy of 1 eV.", "Some polarisation reaches 1 per μm at 2.23 eV, and each has done so by 3.74 eV. But they don't all reach it at once until 3.91 eV.", "Up to 9 eV, the mean ε₂, smoothed by 0.1 eV, has peaks of 3.4 at 7.2 eV and 2.8 at 8.4 eV.", "The mean index rises by 0.0385 from 656 to 486 nm, for an Abbe number of 20.6, which doesn't count, since the crystal absorbs at or near those wavelengths.", "Sunlight (AM1.5G) offers 10.5 mA/cm² above the band gap of 2.21 eV, of which a film 500 nm thick on a mirror, with no reflection at its front, absorbs 3.7. With only the radiative loss of a perfect absorber with that gap, a film's efficiency would be 6.5%."]}, "run_times": {"this_property": ["HSE06 single point with band energies, 2 runs (24 atoms, 18 k-points, bands at 7 k-points, spin-polarised): 99 s to 3.1 min each on 16 vCPUs (Intel Xeon).", "PBEsol+U single point, 2 runs (24 atoms, 8 k-points, spin-polarised): 20 to 31 s each on 4 vCPUs (Intel Xeon).", "PBEsol+U search for the lowest filling of the orbitals (24 atoms, 8 k-points, spin-polarised, light settings): 5.4 min on 4 vCPUs (Intel Xeon).", "r²SCAN+U single point with independent-particle optics (24 atoms, 100 k-points, 215 bands, k·p interpolation between the k-points, spin-polarised): 2.8 min on 16 vCPUs (Intel Xeon).", "r²SCAN+U single point with independent-particle optics (24 atoms, 100 k-points, 1 k-point for the optics, 58 empty bands, spin-polarised): 78 s on 16 vCPUs (Intel Xeon).", "Together these used 2.8 vCPU-hours."]}}